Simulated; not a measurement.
{"material": "Au(001) on BaF₂(111) (fluorite structure)", "family": "metal films on oxides and halides", "design": {"metal": "Au(001)", "substrate": "BaF2(111)"}, "interface": "Au(001) on BaF₂(111) (fluorite structure)", "metal_structure": "fcc", "model": "A clean film on a clean face, at 0 K. It is strained to a common cell with at least six of its atoms to a layer, and never to a smaller one or a multiple of that, even where the two lattices match, so it usually meets the face at many different sites. The work of adhesion is the work to part them, or twice the metal's surface energy if that is less. The contact angle follows from it by the Young–Dupré equation.", "method": "r²SCAN+rVV10 with PAW at 450 eV, in the DFT code. The learned potential PET-MAD searched for the face's reconstruction and the film's placing, and DFT relaxed the lowest that it found, with the ceramic's lower half held and the film's outer layers rigid. There is no dipole correction. Each material's crystal and surface energy, and an insulator's band edges, were calculated once beforehand, and aren't among this design's timed runs.", "check_against_measurements": {"summary": "The work of adhesion was compared with published wetting, mostly read at second hand (Harding 1970, Ogino 1973, Li 1992, Gladkikh 2015, and others). Nearly all is of liquid drops, whose works were divided by 0.78, the median ratio of the liquids' measured tensions to the calculated surface energies. On 46 pairs, changes were 0.73 J/m² off, against 0.84 for predicting none, but changes of substrate alone were no better than predicting none, and Fe, Co and Ni on silica came out about 1 J/m² too low. So the least change is supported only for a change of metal. A single contact angle, fitted to all pairs, does better, at 0.60. Pairs that reacted in the laboratory were left out, though some are allowed here, such as Ti on MgO. The angle was not scored, and the height and the barrier are unchecked. Three pairs that were found later, on Y₂O₃ and BaTiO₃, were missed by 0.4 to 0.6 J/m², and leave those figures nearly as they are. Only 16 of the listed crystals were compared, so the rest are unchecked, as are films of Sb, Bi and compounds.", "properties": {"work of adhesion": {"bar": "missed, with an error in a change of 0.73 J/m² where at most 0.45 was allowed, and 73% of signs right where 80% were needed", "least_change_taken_as_resolved": "0.8 J/m²"}}, "failed": {"a work of adhesion's change between two substrates": "an error in a change of 0.68 J/m², against a bar of 0.45 and 0.60 for predicting no change"}}, "work_of_adhesion_J_per_m2": 0.47, "work_to_part_J_per_m2": 0.47, "work_to_part_before_sides_relax_J_per_m2": 0.47, "work_to_part_by_PET_MAD_J_per_m2": 0.2, "given_back_as_sides_relax_J_per_m2": {"film": 0.0, "ceramic": 0.0}, "contact_angle_degrees": 132, "metal_surface_energy_J_per_m2": 1.39, "ceramic_surface_energy_mean_of_both_faces_J_per_m2": 0.43, "first_layer_above_highest_ceramic_atom_angstrom": 2.59, "first_layer_to_nearest_ceramic_atom": {"Au–F": {"least_angstrom": 2.54, "mean_angstrom": 3.09, "film_atoms": 12, "film_atoms_near_the_least": 2, "near_means_within_angstrom": 0.35}, "Au–Ba": {"least_angstrom": 3.56, "mean_angstrom": 3.82, "film_atoms": 12, "film_atoms_near_the_least": 9, "near_means_within_angstrom": 0.35}}, "in_the_top_angstrom_of_a_cell_of_the_bare_face": "1 F and 1 Ba", "area_angstrom2": 98.6, "film_principal_strains": [0.0233, -0.0444], "angle_as_laid_between_film_shortest_in_plane_bond_and_face_shortest_repeat_degrees": 0.0, "k_mesh": [3, 2, 1], "electron_barrier_with_HSE06_edges_eV": 4.35, "ceramic_HSE06_gap_on_its_mesh_eV": 8.87, "barrier_range_over_the_middle_atoms_eV": 0.04, "barrier_definition": "The bulk's HSE06 conduction edge, lined up on the electrostatic potential at the slab's middle atoms, less the slab's r²SCAN+rVV10 Fermi level. The range is the span of those atoms' line-ups. That span is between single sites of a thin, relaxed slab, and isn't the mean's error. In 173 test designs the innermost atoms alone moved the mean by at most about 0.25 eV.", "bulk_HSE06_and_r2SCAN_edges_seconds_on_16_CPUs": 5, "structure_relaxed_by_PET_MAD": {"cell_angstrom": [[-4.357, 7.546, 0.0], [-10.892, -3.773, 0.0], [0.0, 0.0, 28.757]], "elements": ["F", "F", "F", "F", "F", "F", "Ba", "Ba", "Ba", "Ba", "Ba", "Ba", "F", "F", "F", "F", "F", "F", "F", "F", "F", "F", "F", "F", "Ba", "Ba", "Ba", "Ba", "Ba", "Ba", "F", "F", "F", "F", "F", "F", "F", "F", "F", "F", "F", "F", "Ba", "Ba", "Ba", "Ba", "Ba", "Ba", "F", "F", "F", "F", "F", "F", "Au", "Au", "Au", "Au", "Au", "Au", "Au", "Au", "Au", "Au", "Au", "Au", "Au", "Au", "Au", "Au", "Au", "Au", "Au", "Au", "Au", "Au", "Au", "Au", "Au", "Au", "Au", "Au", "Au", "Au", "Au", "Au", "Au", "Au", "Au", "Au", "Au", "Au", "Au", "Au", "Au", "Au", "Au", "Au", "Au", "Au", "Au", "Au"], "positions_angstrom": [[-6.53, 6.288, 5.5], [-4.351, 2.515, 5.5], [-13.065, 2.515, 5.5], [-10.886, -1.258, 5.5], [-8.708, 2.515, 5.5], [-6.53, -1.258, 5.5], [-8.712, 5.03, 6.322], [-6.533, 1.257, 6.322], [-4.355, 5.03, 6.322], [-2.176, 1.257, 6.322], [-10.89, 1.257, 6.322], [-8.712, -2.516, 6.322], [-10.886, 3.774, 7.232], [-8.708, 0.0, 7.232], [-6.529, 3.774, 7.232], [-4.351, 0.0, 7.232], [-13.065, 0.0, 7.232], [-15.243, 3.774, 7.232], [-8.712, 5.032, 8.972], [-6.534, 1.259, 8.972], [-4.355, 5.032, 8.972], [-2.177, 1.259, 8.972], [-10.89, 1.259, 8.972], [-8.712, -2.514, 8.972], [-10.892, 3.773, 9.886], [-8.714, -0.0, 9.886], [-6.535, 3.773, 9.886], [-4.357, -0.0, 9.886], [-2.178, 3.773, 9.886], [0.0, 0.0, 9.886], [-6.531, 6.291, 10.818], [-4.355, 2.515, 10.817], [-13.068, 2.517, 10.815], [-10.889, -1.258, 10.812], [-8.713, 2.515, 10.809], [-6.529, -1.254, 10.81], [-10.894, 3.779, 12.558], [-8.714, -0.008, 12.556], [-6.535, 3.781, 12.56], [-4.345, -0.001, 12.567], [-13.062, 0.001, 12.557], [-15.245, 3.778, 12.567], [-6.529, 6.288, 13.473], [-4.357, 2.521, 13.469], [-13.07, 2.517, 13.465], [-10.892, -1.259, 13.461], [-8.721, 2.51, 13.456], [-6.523, -1.248, 13.455], [-8.717, 5.009, 14.302], [-6.548, 1.267, 14.271], [-4.334, 5.032, 14.275], [-2.173, 1.268, 14.306], [-10.89, 1.255, 14.3], [-8.703, -2.509, 14.298], [-9.14, 4.214, 16.923], [-10.591, 6.724, 17.005], [-12.953, 5.137, 16.911], [-15.32, 3.566, 16.926], [-17.671, 2.01, 17.011], [-12.038, 9.232, 16.946], [-14.392, 7.662, 16.942], [-16.766, 6.089, 16.942], [-19.135, 4.511, 16.95], [-11.498, 2.627, 16.941], [-18.218, 8.595, 16.941], [-20.585, 7.04, 16.977], [-7.247, 3.733, 19.071], [-8.691, 6.248, 19.095], [-11.054, 4.666, 19.048], [-13.406, 3.106, 19.049], [-15.756, 1.532, 19.085], [-10.139, 8.77, 19.082], [-12.511, 7.186, 19.069], [-14.853, 5.614, 19.043], [-17.214, 4.056, 19.072], [-13.947, 9.71, 19.051], [-16.311, 8.132, 19.053], [-18.666, 6.562, 19.067], [-9.14, 4.208, 21.207], [-10.592, 6.723, 21.207], [-12.952, 5.151, 21.207], [-15.312, 3.579, 21.207], [-17.672, 2.007, 21.207], [-12.044, 9.238, 21.207], [-14.404, 7.666, 21.207], [-16.764, 6.094, 21.207], [-19.124, 4.522, 21.207], [-11.5, 2.636, 21.207], [-18.216, 8.61, 21.207], [-20.576, 7.037, 21.207], [-7.234, 3.736, 23.257], [-8.686, 6.251, 23.257], [-11.046, 4.679, 23.257], [-13.406, 3.107, 23.257], [-15.766, 1.535, 23.257], [-10.138, 8.767, 23.257], [-12.498, 7.195, 23.257], [-14.858, 5.622, 23.257], [-17.218, 4.05, 23.257], [-13.95, 9.71, 23.257], [-16.31, 8.138, 23.257], [-18.67, 6.566, 23.257]]}, "structure_relaxed_by_DFT": {"cell_angstrom": [[-4.357, 7.546, 0.0], [-10.892, -3.773, 0.0], [0.0, 0.0, 28.757]], "elements": ["F", "F", "F", "F", "F", "F", "Ba", "Ba", "Ba", "Ba", "Ba", "Ba", "F", "F", "F", "F", "F", "F", "F", "F", "F", "F", "F", "F", "Ba", "Ba", "Ba", "Ba", "Ba", "Ba", "F", "F", "F", "F", "F", "F", "F", "F", "F", "F", "F", "F", "Ba", "Ba", "Ba", "Ba", "Ba", "Ba", "F", "F", "F", "F", "F", "F", "Au", "Au", "Au", "Au", "Au", "Au", "Au", "Au", "Au", "Au", "Au", "Au", "Au", "Au", "Au", "Au", "Au", "Au", "Au", "Au", "Au", "Au", "Au", "Au", "Au", "Au", "Au", "Au", "Au", "Au", "Au", "Au", "Au", "Au", "Au", "Au", "Au", "Au", "Au", "Au", "Au", "Au", "Au", "Au", "Au", "Au", "Au", "Au"], "positions_angstrom": [[-6.53, 6.288, 5.5], [-4.351, 2.515, 5.5], [-13.065, 2.515, 5.5], [-10.886, -1.258, 5.5], [-8.708, 2.515, 5.5], [-6.53, -1.258, 5.5], [-8.712, 5.03, 6.322], [-6.533, 1.257, 6.322], [-4.355, 5.03, 6.322], [-2.176, 1.257, 6.322], [-10.89, 1.257, 6.322], [-8.712, -2.516, 6.322], [-10.886, 3.774, 7.232], [-8.708, 0.0, 7.232], [-6.529, 3.774, 7.232], [-4.351, 0.0, 7.232], [-13.065, 0.0, 7.232], [-15.243, 3.774, 7.232], [-8.712, 5.032, 8.972], [-6.534, 1.259, 8.972], [-4.355, 5.032, 8.972], [-2.177, 1.259, 8.972], [-10.89, 1.259, 8.972], [-8.712, -2.514, 8.972], [-10.892, 3.773, 9.886], [-8.714, 0.0, 9.886], [-6.535, 3.773, 9.886], [-4.357, 0.0, 9.886], [-2.178, 3.773, 9.886], [0.0, 0.0, 9.886], [-6.532, 6.292, 10.818], [-4.358, 2.514, 10.815], [-13.07, 2.516, 10.814], [-10.892, -1.258, 10.811], [-8.717, 2.514, 10.808], [-6.532, -1.255, 10.813], [-10.902, 3.784, 12.556], [-8.716, -0.017, 12.554], [-6.542, 3.783, 12.554], [-4.35, -0.008, 12.563], [-13.063, 0.002, 12.551], [-15.24, 3.782, 12.564], [-6.527, 6.29, 13.479], [-4.361, 2.519, 13.473], [-13.07, 2.51, 13.467], [-10.898, -1.254, 13.465], [-8.721, 2.51, 13.457], [-6.524, -1.249, 13.465], [-8.723, 5.005, 14.316], [-6.558, 1.265, 14.262], [-4.335, 5.028, 14.256], [-2.177, 1.277, 14.286], [-10.889, 1.258, 14.284], [-8.706, -2.508, 14.341], [-9.147, 4.21, 16.901], [-10.592, 6.728, 16.984], [-12.957, 5.144, 16.877], [-15.324, 3.562, 16.94], [-17.67, 2.001, 16.992], [-12.045, 9.233, 16.926], [-14.405, 7.666, 16.921], [-16.767, 6.086, 16.919], [-19.135, 4.509, 16.949], [-11.508, 2.627, 16.923], [-18.219, 8.597, 16.922], [-20.582, 7.032, 16.965], [-7.25, 3.728, 19.014], [-8.694, 6.242, 19.032], [-11.06, 4.67, 18.992], [-13.405, 3.106, 18.999], [-15.757, 1.526, 19.034], [-10.146, 8.767, 19.03], [-12.517, 7.186, 19.009], [-14.854, 5.615, 18.99], [-17.217, 4.051, 19.026], [-13.954, 9.714, 18.998], [-16.313, 8.129, 19.007], [-18.666, 6.558, 19.012], [-9.143, 4.204, 21.092], [-10.595, 6.72, 21.092], [-12.955, 5.148, 21.092], [-15.315, 3.576, 21.092], [-17.675, 2.003, 21.092], [-12.047, 9.235, 21.092], [-14.407, 7.663, 21.092], [-16.767, 6.091, 21.092], [-19.127, 4.519, 21.092], [-11.503, 2.632, 21.092], [-18.219, 8.606, 21.092], [-20.579, 7.034, 21.092], [-7.236, 3.733, 23.142], [-8.689, 6.248, 23.142], [-11.049, 4.676, 23.142], [-13.409, 3.104, 23.142], [-15.769, 1.532, 23.142], [-10.141, 8.764, 23.142], [-12.501, 7.191, 23.142], [-14.861, 5.619, 23.142], [-17.221, 4.047, 23.142], [-13.953, 9.707, 23.142], [-16.313, 8.135, 23.142], [-18.673, 6.563, 23.142]]}, "run_times": ["search of a film's placings with PET-MAD (102 atoms): 33 s on 16 vCPUs (AMD EPYC).", "r²SCAN+rVV10 relaxation of a slab, 5 runs (48 to 102 atoms): 38 to 172 s each on 16 vCPUs (AMD EPYC, Intel Xeon).", "r²SCAN+rVV10 levels of a slab (102 atoms): 92 s on 16 vCPUs (AMD EPYC)."]}